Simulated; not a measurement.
{"formula": "Cu2NiF6", "space_group": "C2/c", "property": "electric field gradients and quadrupole couplings", "method": {"name": "r²SCAN+U (U = 3 eV on Cu and 2.4 eV on Ni)", "program": "our DFT code", "known_error": "In our tests on 74 crystals, none a known magnet or with a U, 83 quadrupole couplings lay typically 10% from the measured ones, but small ones can be far off, and in four salts with nearly degenerate d orbitals Fe's Mössbauer splittings were mostly 1.6 to 3 times too large."}, "notes": ["The gradients are for atoms at rest. Vzz is the tensor's principal value of largest size. A coupling is the size of eQVzz/h, for the isotope's tabulated quadrupole moment Q (Stone, IAEA, INDC(NDS)-0833, 2021). A site's number counts its element's sites in the structure's order.", "The gradient at Ni is less sure than the known error says. In our repeats of gradients over 0.3 × 10²¹ V/m² that passed our other checks, our DFT code's and VASP's sizes differed by over a quarter at 17 of 48 sites of Ni and 12 of 44 of Ir, against 4% of all others.", "The gradients are those of the magnetic state, whose order, uneven filling of the orbitals or slight distortion can give a site a gradient or an asymmetry that the structure's symmetry forbids. Where it makes a site's atoms differ, the largest is given. An NQR line leaves out the hyperfine field of that order, which would split it.", "The remaining notes are on the crystal's structure and ground state.", "In our tests on five chlorides and bromides, the gap in r²SCAN with a U was up to 1.5 eV too narrow. We have tested no fluoride, whose gap may be several eV too narrow.", "r²SCAN+U can choose the wrong magnetic order, or give one to a crystal that really has none.", "Where Cu is beyond divalent, the gap and the moments can be false: r²SCAN with a U gave both to LaCuO₃, whose films are paramagnetic metals (Wang et al., arXiv:2504.07369, 2025)."], "caution": "Some of these results are doubtful; see the notes after them.", "values": {"sites": {"Cu": {"Vzz_1e21_V_per_m2": -18.9, "asymmetry": 0.33, "Vzz_axis": "at 89° to its shortest bond (to F)", "isotope": "63Cu", "quadrupole_coupling_size_MHz": 100, "highest_NQR_line_MHz": 51.1}, "Ni": {"Vzz_1e21_V_per_m2": 1.14, "asymmetry": 0.45, "isotope": "61Ni", "quadrupole_coupling_size_MHz": 4.48, "highest_NQR_line_MHz": 2.31}, "F1": {"Vzz_1e21_V_per_m2": 7.08, "asymmetry": 0.09}, "F2": {"Vzz_1e21_V_per_m2": -9.93, "asymmetry": 0.82}, "F3": {"Vzz_1e21_V_per_m2": 13.5, "asymmetry": 0.39}}}, "structure": {"cell": {"a": 8.7, "b": 10.117, "c": 4.937, "beta": 109.18}, "sites": [["Cu", "8f", 0.1394, 0.1002, 0.1083], ["Ni", "4e", 0, 0.4106, 0.25], ["F", "8f", 0.099, 0.0879, 0.5707], ["F", "8f", 0.1371, 0.4391, 0.6635], ["F", "8f", 0.137, 0.281, 0.143]], "relaxed_in": "r²SCAN+U (U = 3 eV on Cu and 2.4 eV on Ni)", "starting_structure": "a calculated one from the Alexandria database"}, "ground_state": {"method": "r²SCAN+U", "program": "our DFT code", "energy_above_hull_meV_per_atom": 88, "magnetic_order": "antiferromagnetic"}, "notes_on_the_results": {"notes": ["By Löwdin's projections, Cu's d orbitals hold 9.17 electrons, and dxy + dx²−y² − (dxz + dyz)/2 − dz² is −0.75, with z along the axis of Vzz. These counts move charge from anions to cations, so they compare only between sites with like neighbours, and to about 0.03 electron. A positive imbalance makes Vzz more positive, but uneven p orbitals, which aren't counted, often outweigh it.", "Where the asymmetry is near 1, Vzz's sign and axis say little.", "The remaining notes are on the crystal's structure and ground state.", "The electrons with a U may settle in several states, and this is the lowest that a search found in this cell."]}, "run_times": {"this_property": ["Our DFT code, r²SCAN+U single point with electric field gradients (18 atoms, 200 k-points, spin-polarised): 56 s on 16 vCPUs (AMD EPYC).", "Our DFT code, r²SCAN+U single point (18 atoms, 200 k-points, spin-polarised): 78 s on 16 vCPUs (AMD EPYC).", "Together these used 36 vCPU-minutes."]}}